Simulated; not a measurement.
{"formula": "Sc5AuIn4", "space_group": "P4/mmm", "property": "magnetic moments under pressure", "method": {"name": "r²SCAN, from cells of slightly less and more volume with the shape and atoms relaxed, at 0 K", "program": "dft", "known_error": "In our tests of r²SCAN on three strongly magnetic metals, the net moment's fall with pressure was within 12% of the measured one in two of them, but three times too small in YFe₂, and in 29 crystals whose d ln m/d ln V was 1 or more, another meta-GGA found no magnetic order in half, and typically differed by a factor of two in the rest."}, "notes": ["The values leave out spin–orbit coupling.", "The remaining notes are on the crystal's structure and ground state.", "r²SCAN can give a metal moments that are too large, or that the real one lacks, and can choose the wrong order."], "caution": "The crystal's structure or ground state is in some doubt; see the notes after the results.", "structure": {"cell": {"a": 3.268, "c": 20.447}, "sites": [["Sc", "1a", 0, 0, 0], ["Sc", "2g", 0, 0, 0.208], ["Sc", "2g", 0, 0, 0.4143], ["Au", "1d", 0.5, 0.5, 0.5], ["In", "2h", 0.5, 0.5, 0.1041], ["In", "2h", 0.5, 0.5, 0.3112]], "relaxed_in": "r²SCAN", "starting_structure": "a calculated one from the Alexandria database"}, "values": {"log_moment_slope_with_log_volume": 0.45, "hydrostatic_bulk_modulus_GPa": 75.3}, "ground_state": {"method": "r²SCAN", "program": "dft", "energy_above_hull_meV_per_atom": 23, "magnetic_order": "antiferromagnetic", "kind_of_order_is_decided_in_this_method": false}, "notes_on_the_results": {"notes": ["With 2% less and more volume (steps of 0.02 in ln V), and the shape and atoms relaxed, in the same magnetic order, the pressure changes by +1.57 and −1.45 GPa, which is a bulk modulus of 75.3 GPa. Each 1% of volume changes a by 0.38% and c by 0.24%.", "The integral of the spin density's size, which is 0.23 μB per atom, changes by −0.91% when squeezed and by +0.89% when stretched, so d ln m/d ln V is 0.45.", "The remaining notes are on the crystal's structure and ground state.", "The magnetic order is undecided, since the lowest states are too close to rank with confidence."]}, "run_times": {"this_property": ["r²SCAN relaxation in a fixed cell, 5 runs (20 atoms, 242 k-points, spin-polarised): from 81 s to 1.9 min (both of those: 3 steps) on 16 vCPUs, summing to 8.2 min."]}}